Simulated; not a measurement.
{"formula": "LiGaPaBr6", "space_group": "P-31c", "property": "refractive index and optical absorption", "method": {"name": "r²SCAN+rVV10 by independent particles, moved to HSE06's gap, without excitons, local fields, phonons or spin–orbit coupling", "program": "dft", "known_error": "We have no test on magnets, and in our tests on 54 other crystals with direct gaps over 1.2 eV, it missed the refractive index measured below the gap by 3% on average."}, "notes": ["Spin–orbit coupling, which is left out, splits a partly filled f shell, and may change the gap and this spectrum markedly.", "The onsets share the error of HSE06's gap. We have no test on such magnets, and in our tests on four magnetic dioxides of actinides HSE06 missed the measured gap by 0.3 eV on average.", "The remaining notes are on the crystal's structure and ground state.", "Few compounds of Pa have been made, so a missing competing phase is likelier than usual.", "A partly filled 5f shell has several states in r²SCAN, and a calculation can end in one that is up to 0.1 eV per atom above the lowest, with another gap and another ranking of the magnetic orders.", "r²SCAN puts the filled 5f levels of protactinium too high and the empty ones too low, so the real gap may be much wider than r²SCAN's, as it was by 1.5 to 2 eV in our tests of three dioxides.", "With spin–orbit coupling a gap in r²SCAN+rVV10 is usually too narrow, so it needn't be nearer the real one than the gap without.", "r²SCAN+rVV10 can choose the wrong magnetic order, or give one to a crystal that really has none."], "caution": "Some of these results are doubtful; see the notes after them.", "structure": {"cell": {"a": 7.056, "c": 13.28}, "sites": [["Li", "2c", "1/3", "2/3", 0.25], ["Ga", "2b", 0, 0, 0], ["Pa", "2d", "2/3", "1/3", 0.25], ["Br", "12i", 0.007, 0.3613, 0.1299]], "relaxed_in": "r²SCAN+rVV10", "starting_structure": "a calculated one from the Alexandria database"}, "values": {"refractive_index_at_long_wavelengths": 1.89, "electronic_permittivity": 3.56, "refractive_index_at_589_nm": 1.93, "birefringence_at_long_wavelengths": 0.002, "birefringence_at_589_nm": 0.0, "abbe_number": 28, "onset_of_direct_absorption_at_1_per_μm_eV": 4.47, "onset_above_band_gap_eV": 1.26, "onset_of_direct_absorption_at_10_per_μm_eV": 4.78, "direct_absorption_at_589_nm_per_μm": 0, "efficiency_of_an_ideal_solar_cell_0.5_μm_thick_by_direct_absorption_percent": 0.5}, "ground_state": {"method": "r²SCAN+rVV10", "program": "dft", "energy_above_hull_meV_per_atom": 43, "magnetic_order": "ferromagnetic", "kind_of_order_is_decided_in_this_method": false}, "notes_on_the_results": {"notes": ["Every transition is moved up by 2.07 eV, which makes the least direct gap 3.29 eV, as in HSE06. The band gap in HSE06 is 3.21 eV, and without phonons nothing is absorbed between the two.", "The transition across r²SCAN+rVV10's least direct gap, at M, is forbidden or nearly so: its Kane energy 2|p|²/m is under 0.01 eV. The first transition at that point whose mean Kane energy is 1 eV or more lies 2.50 eV higher.", "Direct absorption that is under 1 per μm, but can still matter in a thick piece, begins at the least direct gap of 3.29 eV.", "Some polarisation reaches 1 per μm at 4.39 eV, and at 4.52 eV all of them do, a spread of 0.12 eV. By axis, it is first reached at 4.39 eV across c and 4.52 eV along c.", "Up to 10 eV, the mean ε₂, smoothed by 0.1 eV, has peaks of 1.4 at 5.2 eV, 4.0 at 6.3 eV, 6.0 at 7.6 eV and 4.5 at 8.7 eV.", "The shift exceeds the gap that it corrects, so the strength of the absorption near the edge is uncertain. Where that absorption is strong, the index is uncertain too, even at long wavelengths. In a magnet one shift for all transitions is crude, and those within an ion's own shell, which colour many such crystals, are missing. With Pa, spin–orbit coupling could lower the edge by anything from almost nothing to about 1.2 eV, and no value from this spectrum is corrected for that. If p, d or f levels of Pa form a band edge, spin–orbit coupling mixes them, which can brighten a weak or forbidden transition, though not one that parity forbids, and can shrink the spread between polarisations. r²SCAN+rVV10 misplaces the f levels of Pa, so the transitions from or to them are unreliable.", "The remaining notes are on the crystal's structure and ground state.", "The ground state's moments on protactinium are the spins alone, without the orbital moments that spin–orbit coupling brings. The real moments on protactinium, and their order, may be quite different, or they may vanish.", "The magnetic order is undecided, since the lowest states are too close to rank with confidence. The spins lie 7.1 Å or more apart and hardly couple, so they would be paramagnetic at all but the lowest temperatures."]}, "run_times": {"this_property": ["HSE06 single point with band energies (18 atoms, 18 k-points, bands at 3 k-points, spin-polarised): 3.6 min on 16 vCPUs (Intel Xeon).", "HSE06 single point with band energies (18 atoms, 18 k-points, bands at 3 k-points, spin-polarised): 2.9 min on 32 vCPUs (Intel Xeon).", "PBEsol+U single point, 2 runs (18 atoms, 2×2×2 k-mesh, spin-polarised): 15 to 16 s each on 4 vCPUs (Intel Xeon).", "PBEsol+U search for the lowest filling of the orbitals (18 atoms, 2×2×2 k-mesh, spin-polarised, light settings): 11 s on 4 vCPUs (Intel Xeon).", "r²SCAN+rVV10 single point with independent-particle optics, 2 runs (18 atoms, 75 k-points, spin-polarised): 64 s (1 k-point for the optics, 54 empty bands) and 2.5 min (123 empty bands, k·p interpolation between the k-points) on 16 vCPUs.", "Together these used 3.5 vCPU-hours."]}}